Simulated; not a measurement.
{"material": "amorphous Y₂Zn₂O₅ on GaN", "family": "amorphous insulators on GaN and silicon carbide", "design": {"channel": "GaN", "host": "Zn", "guest": "Y", "share": 0.5, "nitrogen": 0}, "what": "one periodic stack of amorphous Y₂Zn₂O₅ and GaN(0001), with two interfaces", "formula": "Ga120Y26Zn26H18N120O74", "method": "Quenched from the melt with the learned potential PET-MAD, and partly relaxed in r²SCAN with the channel's inner planes held. The barriers use this stack's line-up, HSE06 edges for the channel, and dielectric-dependent PBE0 edges for the vibrating glass. The channel is two mirrored halves, whose backs are capped with hydrogen and face each other across a gap.", "check_against_measurements": {"summary": "Barriers for holes were compared with 18 photoemission values from three groups, mostly of simple oxides on GaN. A change of insulator within one group's values was 0.63 eV off, against 1.03 eV for predicting no change, but among the metal oxides alone it was hardly better than predicting no change. Barriers for electrons failed the same check (1.6 eV off, no better than no change), and oxynitrides, the interface's own dipole and the other properties are unchecked.", "properties": {"barrier for holes": {"bar": "missed, with an error in a change of 0.63 eV, where 0.5 was allowed and predicting no change gives 1.03", "least_change_taken_as_resolved": "0.65 eV"}}, "failed": {"barrier for electrons": "an error in a change of 1.63 eV, against a bar of 0.50 and 1.60 for predicting no change"}}, "known_limit": "Against 12 measured cases on GaN and SiC, ten of this method's conduction edges were within about 0.8 eV, as often high as low. MgO's was about 3 eV too low, and that of an oxide of Al and Ti 1.5 eV too high. So a change in the barrier for electrons between insulators was no better than predicting none.", "caveats": ["By our own rule, a cell is partly crystallised if its cations' strongest Bragg peak is over half a perfect crystal's. Glassy ones have 0.15 to 0.4 of it, and some lie between.", "The hybrid's gaps of these glasses can miss those of real films by about 2 eV either way. Silica's is 9.9 eV against a measured 8.9 (Afanas'ev and Stesmans, 2000), and MgO's barriers on GaN are 2.3 eV for holes and 0.1 for electrons, against a measured 1.2 and 2.8 (Supardan and colleagues, 2019)."], "against_photoemission": "This very pair wasn't compared. In the check's ZnO on GaN, the barrier for holes is 0.71 eV below one group's measured value. This design may miss by another amount.", "quench_ps": 13.8, "partly_crystallised": false, "strongest_bragg_peak_of_the_cations": 0.261, "barriers_ev": {"electrons": 0.458, "holes": 0.924}, "r2scan_gap_at_one_k_point_ev": 2.213, "largest_force_left_ev_angstrom": 0.128, "structure_from_learned_potential": {"lattice_angstrom": [[9.567, 5.524, 0.0], [-9.567, 5.524, 0.0], [0.0, 0.0, 47.475]], "sites_fractional": [["Ga", 0.9991, 0.4968, 0.5918], ["Ga", 0.1661, 0.8337, 0.5925], ["Ga", 0.0048, 0.0021, 0.5904], ["Ga", 0.1682, 0.3328, 0.59], ["Ga", 0.3321, 0.6658, 0.5922], ["Ga", 0.3291, 0.1667, 0.5922], ["Ga", 0.5053, 0.5042, 0.5909], ["Ga", 0.6678, 0.8353, 0.5906], ["Ga", 0.4981, 0.003, 0.5941], ["Ga", 0.6665, 0.3361, 0.5831], ["Ga", 0.8368, 0.6748, 0.5912], ["Ga", 0.8376, 0.167, 0.5903], ["N", 0.1655, 0.665, 0.5783], ["N", 0.3344, 0.0013, 0.5787], ["N", 0.1682, 0.1688, 0.5762], ["N", 0.336, 0.5024, 0.5777], ["N", 0.4983, 0.8366, 0.5791], ["N", 0.4984, 0.3332, 0.5772], ["N", 0.669, 0.6701, 0.5767], ["N", 0.8348, 0.0006, 0.577], ["N", 0.6669, 0.167, 0.5784], ["N", 0.8351, 0.5036, 0.5778], ["N", 0.004, 0.8357, 0.5768], ["N", 0.0007, 0.3337, 0.5769], ["Ga", 0.167, 0.667, 0.5371], ["Ga", 0.3333, 0.9998, 0.5373], ["Ga", 0.1667, 0.1667, 0.536], ["Ga", 0.3335, 0.5007, 0.5366], ["Ga", 0.4993, 0.8335, 0.5372], ["Ga", 0.4971, 0.333, 0.5356], ["Ga", 0.6671, 0.6673, 0.5362], ["Ga", 0.8339, 0.9996, 0.5362], ["Ga", 0.6662, 0.1641, 0.5359], ["Ga", 0.8361, 0.503, 0.5357], ["Ga", 0.0013, 0.8341, 0.5363], ["Ga", 0.0005, 0.3336, 0.5362], ["N", 0.0, 0.5, 0.5228], ["N", 0.1667, 0.8333, 0.5228], ["N", 0.0, 0.0, 0.5228], ["N", 0.1667, 0.3333, 0.5228], ["N", 0.3333, 0.6667, 0.5228], ["N", 0.3333, 0.1667, 0.5228], ["N", 0.5, 0.5, 0.5228], ["N", 0.6667, 0.8333, 0.5228], ["N", 0.5, 0.0, 0.5228], ["N", 0.6667, 0.3333, 0.5228], ["N", 0.8333, 0.6667, 0.5228], ["N", 0.8333, 0.1667, 0.5228], ["Ga", 0.0, 0.5, 0.4816], ["Ga", 0.1667, 0.8333, 0.4816], ["Ga", 0.0, 0.0, 0.4816], ["Ga", 0.1667, 0.3333, 0.4816], ["Ga", 0.3333, 0.6667, 0.4816], ["Ga", 0.3333, 0.1667, 0.4816], ["Ga", 0.5, 0.5, 0.4816], ["Ga", 0.6667, 0.8333, 0.4816], ["Ga", 0.5, 0.0, 0.4816], ["Ga", 0.6667, 0.3333, 0.4816], ["Ga", 0.8333, 0.6667, 0.4816], ["Ga", 0.8333, 0.1667, 0.4816], ["N", 0.1667, 0.6667, 0.4681], ["N", 0.3333, 1.0, 0.4681], ["N", 0.1667, 0.1667, 0.4681], ["N", 0.3333, 0.5, 0.4681], ["N", 0.5, 0.8333, 0.4681], ["N", 0.5, 0.3333, 0.4681], ["N", 0.6667, 0.6667, 0.4681], ["N", 0.8333, 1.0, 0.4681], ["N", 0.6667, 0.1667, 0.4681], ["N", 0.8333, 0.5, 0.4681], ["N", 0.0, 0.8333, 0.4681], ["N", 1.0, 0.3333, 0.4681], ["Ga", 0.1667, 0.6667, 0.4269], ["Ga", 0.3333, 1.0, 0.4269], ["Ga", 0.1667, 0.1667, 0.4269], ["Ga", 0.3333, 0.5, 0.4269], ["Ga", 0.5, 0.8333, 0.4269], ["Ga", 0.5, 0.3333, 0.4269], ["Ga", 0.6667, 0.6667, 0.4269], ["Ga", 0.8333, 1.0, 0.4269], ["Ga", 0.6667, 0.1667, 0.4269], ["Ga", 0.8333, 0.5, 0.4269], ["Ga", 0.0, 0.8333, 0.4269], ["Ga", 1.0, 0.3333, 0.4269], ["N", 0.0, 0.5, 0.4134], ["N", 0.1667, 0.8333, 0.4134], ["N", 0.0, 0.0, 0.4134], ["N", 0.1667, 0.3333, 0.4134], ["N", 0.3333, 0.6667, 0.4134], ["N", 0.3333, 0.1667, 0.4134], ["N", 0.5, 0.5, 0.4134], ["N", 0.6667, 0.8333, 0.4134], ["N", 0.5, 0.0, 0.4134], ["N", 0.6667, 0.3333, 0.4134], ["N", 0.8333, 0.6667, 0.4134], ["N", 0.8333, 0.1667, 0.4134], ["Ga", 0.0, 0.5, 0.3722], ["Ga", 0.1667, 0.8333, 0.3722], ["Ga", 0.0, 0.0, 0.3722], ["Ga", 0.1667, 0.3333, 0.3722], ["Ga", 0.3333, 0.6667, 0.3722], ["Ga", 0.3333, 0.1667, 0.3722], ["Ga", 0.5, 0.5, 0.3722], ["Ga", 0.6667, 0.8333, 0.3722], ["Ga", 0.5, 0.0, 0.3722], ["Ga", 0.6667, 0.3333, 0.3722], ["Ga", 0.8333, 0.6667, 0.3722], ["Ga", 0.8333, 0.1667, 0.3722], ["N", 0.1667, 0.6667, 0.3587], ["N", 0.3333, 1.0, 0.3587], ["N", 0.1667, 0.1667, 0.3587], ["N", 0.3333, 0.5, 0.3587], ["N", 0.5, 0.8333, 0.3587], ["N", 0.5, 0.3333, 0.3587], ["N", 0.6667, 0.6667, 0.3587], ["N", 0.8333, 1.0, 0.3587], ["N", 0.6667, 0.1667, 0.3587], ["N", 0.8333, 0.5, 0.3587], ["N", 0.0, 0.8333, 0.3587], ["N", 1.0, 0.3333, 0.3587], ["H", 0.3333, 1.0, 0.3372], ["H", 0.1667, 0.1667, 0.3372], ["H", 0.3333, 0.5, 0.3372], ["H", 0.5, 0.8333, 0.3372], ["H", 0.6667, 0.6667, 0.3372], ["H", 0.6667, 0.1667, 0.3372], ["H", 0.8333, 0.5, 0.3372], ["H", 0.0, 0.8333, 0.3372], ["H", 1.0, 0.3333, 0.3372], ["Ga", 0.0047, 0.5068, 0.0002], ["Ga", 0.1654, 0.8374, 0.0039], ["Ga", 0.9978, 0.9987, 0.9984], ["Ga", 0.1693, 0.3395, 0.9991], ["Ga", 0.334, 0.6708, 0.9985], ["Ga", 0.3321, 0.1674, 0.0072], ["Ga", 0.499, 0.5028, 0.9958], ["Ga", 0.6653, 0.8357, 0.9979], ["Ga", 0.5028, 0.0032, 0.0019], ["Ga", 0.6699, 0.3371, 0.0], ["Ga", 0.8359, 0.6697, 0.9981], ["Ga", 0.8355, 0.1716, 0.9984], ["N", 0.17, 0.6705, 0.0142], ["N", 0.337, 0.0043, 0.0156], ["N", 0.1645, 0.1681, 0.0129], ["N", 0.3366, 0.5038, 0.0125], ["N", 0.5006, 0.834, 0.0134], ["N", 0.5, 0.3373, 0.0124], ["N", 0.6657, 0.6672, 0.0112], ["N", 0.8315, 0.0025, 0.0123], ["N", 0.6703, 0.1714, 0.0137], ["N", 0.8361, 0.5046, 0.0133], ["N", 0.9958, 0.8358, 0.0146], ["N", 0.0012, 0.3369, 0.013], ["Ga", 0.1675, 0.6661, 0.055], ["Ga", 0.3342, 0.9994, 0.0564], ["Ga", 0.164, 0.1665, 0.055], ["Ga", 0.3345, 0.5009, 0.0537], ["Ga", 0.5002, 0.8323, 0.0544], ["Ga", 0.5022, 0.3365, 0.0548], ["Ga", 0.6667, 0.6669, 0.0532], ["Ga", 0.8324, 0.0001, 0.0537], ["Ga", 0.6682, 0.1677, 0.0546], ["Ga", 0.8345, 0.5016, 0.0543], ["Ga", 0.998, 0.8334, 0.055], ["Ga", 0.9997, 0.3336, 0.0542], ["N", 0.0, 0.5, 0.0682], ["N", 0.1667, 0.8333, 0.0682], ["N", 0.0, 0.0, 0.0682], ["N", 0.1667, 0.3333, 0.0682], ["N", 0.3333, 0.6667, 0.0682], ["N", 0.3333, 0.1667, 0.0682], ["N", 0.5, 0.5, 0.0682], ["N", 0.6667, 0.8333, 0.0682], ["N", 0.5, 0.0, 0.0682], ["N", 0.6667, 0.3333, 0.0682], ["N", 0.8333, 0.6667, 0.0682], ["N", 0.8333, 0.1667, 0.0682], ["Ga", 0.0, 0.5, 0.1094], ["Ga", 0.1667, 0.8333, 0.1094], ["Ga", 0.0, 0.0, 0.1094], ["Ga", 0.1667, 0.3333, 0.1094], ["Ga", 0.3333, 0.6667, 0.1094], ["Ga", 0.3333, 0.1667, 0.1094], ["Ga", 0.5, 0.5, 0.1094], ["Ga", 0.6667, 0.8333, 0.1094], ["Ga", 0.5, 0.0, 0.1094], ["Ga", 0.6667, 0.3333, 0.1094], ["Ga", 0.8333, 0.6667, 0.1094], ["Ga", 0.8333, 0.1667, 0.1094], ["N", 0.1667, 0.6667, 0.1229], ["N", 0.3333, 1.0, 0.1229], ["N", 0.1667, 0.1667, 0.1229], ["N", 0.3333, 0.5, 0.1229], ["N", 0.5, 0.8333, 0.1229], ["N", 0.5, 0.3333, 0.1229], ["N", 0.6667, 0.6667, 0.1229], ["N", 0.8333, 1.0, 0.1229], ["N", 0.6667, 0.1667, 0.1229], ["N", 0.8333, 0.5, 0.1229], ["N", 0.0, 0.8333, 0.1229], ["N", 1.0, 0.3333, 0.1229], ["Ga", 0.1667, 0.6667, 0.1641], ["Ga", 0.3333, 1.0, 0.1641], ["Ga", 0.1667, 0.1667, 0.1641], ["Ga", 0.3333, 0.5, 0.1641], ["Ga", 0.5, 0.8333, 0.1641], ["Ga", 0.5, 0.3333, 0.1641], ["Ga", 0.6667, 0.6667, 0.1641], ["Ga", 0.8333, 1.0, 0.1641], ["Ga", 0.6667, 0.1667, 0.1641], ["Ga", 0.8333, 0.5, 0.1641], ["Ga", 0.0, 0.8333, 0.1641], ["Ga", 1.0, 0.3333, 0.1641], ["N", 0.0, 0.5, 0.1776], ["N", 0.1667, 0.8333, 0.1776], ["N", 0.0, 0.0, 0.1776], ["N", 0.1667, 0.3333, 0.1776], ["N", 0.3333, 0.6667, 0.1776], ["N", 0.3333, 0.1667, 0.1776], ["N", 0.5, 0.5, 0.1776], ["N", 0.6667, 0.8333, 0.1776], ["N", 0.5, 0.0, 0.1776], ["N", 0.6667, 0.3333, 0.1776], ["N", 0.8333, 0.6667, 0.1776], ["N", 0.8333, 0.1667, 0.1776], ["Ga", 0.0, 0.5, 0.2188], ["Ga", 0.1667, 0.8333, 0.2188], ["Ga", 0.0, 0.0, 0.2188], ["Ga", 0.1667, 0.3333, 0.2188], ["Ga", 0.3333, 0.6667, 0.2188], ["Ga", 0.3333, 0.1667, 0.2188], ["Ga", 0.5, 0.5, 0.2188], ["Ga", 0.6667, 0.8333, 0.2188], ["Ga", 0.5, 0.0, 0.2188], ["Ga", 0.6667, 0.3333, 0.2188], ["Ga", 0.8333, 0.6667, 0.2188], ["Ga", 0.8333, 0.1667, 0.2188], ["N", 0.1667, 0.6667, 0.2323], ["N", 0.3333, 1.0, 0.2323], ["N", 0.1667, 0.1667, 0.2323], ["N", 0.3333, 0.5, 0.2323], ["N", 0.5, 0.8333, 0.2323], ["N", 0.5, 0.3333, 0.2323], ["N", 0.6667, 0.6667, 0.2323], ["N", 0.8333, 1.0, 0.2323], ["N", 0.6667, 0.1667, 0.2323], ["N", 0.8333, 0.5, 0.2323], ["N", 0.0, 0.8333, 0.2323], ["N", 1.0, 0.3333, 0.2323], ["H", 0.3333, 1.0, 0.2538], ["H", 0.1667, 0.1667, 0.2538], ["H", 0.3333, 0.5, 0.2538], ["H", 0.5, 0.8333, 0.2538], ["H", 0.6667, 0.6667, 0.2538], ["H", 0.6667, 0.1667, 0.2538], ["H", 0.8333, 0.5, 0.2538], ["H", 0.0, 0.8333, 0.2538], ["H", 1.0, 0.3333, 0.2538], ["O", 0.9889, 0.4767, 0.6307], ["O", 0.2223, 0.2105, 0.7268], ["O", 0.6412, 0.7905, 0.8096], ["O", 0.2656, 0.387, 0.7831], ["O", 0.3055, 0.5775, 0.9014], ["Y", 0.5029, 0.8319, 0.6603], ["O", 0.0651, 0.6575, 0.6822], ["O", 0.8415, 0.1666, 0.6293], ["O", 0.5199, 0.5142, 0.6289], ["O", 0.8817, 0.6891, 0.7904], ["O", 0.5003, 0.0058, 0.9638], ["Y", 0.9173, 0.3076, 0.8161], ["O", 0.7742, 0.6153, 0.685], ["O", 0.1969, 0.1578, 0.8453], ["Y", 0.2175, 0.384, 0.8767], ["O", 0.5839, 0.0342, 0.7824], ["Zn", 0.35, 0.4913, 0.6449], ["Y", 0.7441, 0.9634, 0.7786], ["Y", 0.8435, 0.37, 0.9348], ["O", 0.3403, 0.1368, 0.9311], ["Y", 0.1569, 0.1613, 0.6617], ["O", 0.3435, 0.1962, 0.7784], ["O", 0.7211, 0.5736, 0.8424], ["O", 0.3315, 0.6657, 0.9596], ["O", 0.3172, 0.7354, 0.7604], ["O", 0.5691, 0.3629, 0.736], ["Zn", 0.9264, 0.778, 0.7541], ["O", 0.3855, 0.7801, 0.6997], ["Y", 0.362, 0.2951, 0.8193], ["Zn", 0.6022, 0.2341, 0.713], ["O", 0.2451, 0.857, 0.9128], ["O", 0.0116, 0.0087, 0.6286], ["Zn", 0.5036, 0.7096, 0.7173], ["Y", 0.2257, 0.0457, 0.8922], ["O", 0.9431, 0.1218, 0.8041], ["Zn", 0.6794, 0.6739, 0.6475], ["Zn", 0.7817, 0.7346, 0.8161], ["O", 0.9749, 0.6466, 0.7386], ["O", 0.3245, 0.6561, 0.6325], ["Y", 0.3226, 0.7797, 0.882], ["O", 0.3161, 0.1712, 0.6298], ["O", 0.6556, 0.8354, 0.9578], ["O", 0.0046, 0.8564, 0.9041], ["Zn", 0.5774, 0.5294, 0.8718], ["Zn", 0.2446, 0.3967, 0.7099], ["O", 0.8592, 0.6888, 0.9596], ["O", 0.1676, 0.3448, 0.9608], ["O", 0.909, 0.1718, 0.7454], ["Zn", 0.4702, 0.6565, 0.8259], ["Zn", 0.3832, 0.0808, 0.6543], ["Y", 0.0921, 0.1699, 0.7644], ["Y", 0.5512, 0.4693, 0.6939], ["Y", 0.5176, 0.3325, 0.9322], ["Y", 0.6027, 0.211, 0.8694], ["O", 0.0872, 0.41, 0.8466], ["Zn", 0.9782, 0.4619, 0.8769], ["O", 0.6756, 0.353, 0.9619], ["O", 0.814, 0.3611, 0.8503], ["O", 0.4376, 0.5204, 0.7284], ["Y", 0.4749, 0.9713, 0.8237], ["O", 0.6734, 0.6965, 0.8959], ["O", 0.8944, 0.547, 0.9045], ["Y", 0.8311, 0.0084, 0.711], ["O", 0.2236, 0.0104, 0.6813], ["O", 0.1711, 0.3339, 0.6288], ["O", 0.8365, 0.1856, 0.9588], ["Y", 0.4838, 0.6626, 0.931], ["O", 0.9325, 0.9544, 0.6796], ["O", 0.511, 0.0245, 0.634], ["O", 0.1404, 0.4686, 0.7294], ["Y", 0.8348, 0.836, 0.9335], ["Y", 0.0494, 0.7182, 0.9363], ["Y", 0.5567, 0.2212, 0.7726], ["O", 0.3881, 0.0082, 0.8633], ["O", 0.983, 0.0069, 0.9602], ["Y", 0.9109, 0.6978, 0.8712], ["O", 0.4141, 0.489, 0.8457], ["Zn", 0.956, 0.3196, 0.7176], ["O", 0.6857, 0.021, 0.6803], ["O", 0.4535, 0.0705, 0.7334], ["O", 0.1685, 0.8698, 0.9671], ["Zn", 0.8776, 0.5411, 0.702], ["O", 0.3285, 0.3743, 0.677], ["O", 0.0215, 0.5281, 0.9608], ["O", 0.9231, 0.9435, 0.7527], ["O", 0.026, 0.3716, 0.909], ["O", 0.5136, 0.3437, 0.8854], ["O", 0.0704, 0.5127, 0.7939], ["Zn", 0.4732, 0.9102, 0.7467], ["Zn", 0.9316, 0.5526, 0.7761], ["Zn", 0.0124, 0.0526, 0.8341], ["O", 0.5424, 0.2463, 0.6753], ["Zn", 0.7221, 0.426, 0.8224], ["O", 0.0068, 0.2449, 0.6831], ["Y", 0.1875, 0.6836, 0.7213], ["O", 0.8271, 0.0129, 0.9084], ["O", 0.6622, 0.047, 0.8466], ["Y", 0.6497, 0.022, 0.9336], ["Zn", 0.1469, 0.6487, 0.6463], ["O", 0.6702, 0.8435, 0.6295], ["O", 0.8827, 0.8746, 0.8478], ["Zn", 0.8429, 0.9942, 0.6457], ["O", 0.8022, 0.3349, 0.7017], ["Y", 0.0221, 0.1825, 0.9329], ["Y", 0.9972, 0.8057, 0.662], ["Zn", 0.2369, 0.5386, 0.7706], ["Zn", 0.394, 0.3627, 0.7528], ["O", 0.5329, 0.2395, 0.8214], ["Y", 0.7142, 0.9045, 0.8717], ["O", 0.4967, 0.4965, 0.9561], ["O", 0.1608, 0.8191, 0.6308], ["Zn", 0.3357, 0.9757, 0.9464], ["O", 0.6368, 0.8794, 0.7381], ["O", 0.0922, 0.669, 0.8603], ["O", 0.659, 0.2061, 0.912], ["O", 0.7786, 0.3675, 0.7884], ["O", 0.8431, 0.6944, 0.6289], ["O", 0.3615, 0.745, 0.8341], ["Y", 0.7091, 0.2009, 0.6603], ["Zn", 0.3045, 0.0954, 0.7167], ["Zn", 0.1583, 0.6065, 0.8286], ["Zn", 0.0146, 0.3329, 0.6474], ["Zn", 0.1736, 0.5025, 0.9413], ["O", 0.1659, 0.2032, 0.9005], ["O", 0.5592, 0.678, 0.6783], ["O", 0.5333, 0.8563, 0.9007]]}, "structure_after_r2scan": {"lattice_angstrom": [[9.567, 5.524, 0.0], [-9.567, 5.524, 0.0], [0.0, 0.0, 47.475]], "sites_fractional": [["Ga", 0.9989, 0.4952, 0.5919], ["Ga", 0.1662, 0.8328, 0.5924], ["Ga", 0.0042, 0.0006, 0.5907], ["Ga", 0.1682, 0.3317, 0.5903], ["Ga", 0.3316, 0.6644, 0.5926], ["Ga", 0.329, 0.1655, 0.5922], ["Ga", 0.5051, 0.5027, 0.5912], ["Ga", 0.6673, 0.8332, 0.5913], ["Ga", 0.4977, 0.0008, 0.5942], ["Ga", 0.6665, 0.3352, 0.5835], ["Ga", 0.8366, 0.6732, 0.5914], ["Ga", 0.8374, 0.1657, 0.5906], ["N", 0.1656, 0.6639, 0.5784], ["N", 0.3347, 0.0002, 0.5786], ["N", 0.1677, 0.1674, 0.5764], ["N", 0.3361, 0.5016, 0.5779], ["N", 0.4983, 0.8347, 0.5793], ["N", 0.4982, 0.3322, 0.5773], ["N", 0.669, 0.6689, 0.5769], ["N", 0.834, 0.999, 0.5773], ["N", 0.6667, 0.1657, 0.5786], ["N", 0.8354, 0.5026, 0.5779], ["N", 0.0037, 0.8346, 0.5769], ["N", 0.0006, 0.3322, 0.577], ["Ga", 0.1671, 0.6669, 0.5371], ["Ga", 0.3333, 0.9997, 0.5374], ["Ga", 0.1665, 0.1666, 0.5361], ["Ga", 0.3335, 0.5007, 0.5368], ["Ga", 0.4993, 0.8333, 0.5374], ["Ga", 0.4971, 0.333, 0.5357], ["Ga", 0.6672, 0.6674, 0.5364], ["Ga", 0.8337, 0.9993, 0.5365], ["Ga", 0.6662, 0.164, 0.5361], ["Ga", 0.8361, 0.503, 0.5359], ["Ga", 0.0011, 0.834, 0.5365], ["Ga", 0.0006, 0.3335, 0.5363], ["N", 0.0, 0.5, 0.5228], ["N", 0.1667, 0.8333, 0.5228], ["N", 0.0, 0.0, 0.5228], ["N", 0.1667, 0.3333, 0.5228], ["N", 0.3333, 0.6667, 0.5228], ["N", 0.3333, 0.1667, 0.5228], ["N", 0.5, 0.5, 0.5228], ["N", 0.6667, 0.8333, 0.5228], ["N", 0.5, 0.0, 0.5228], ["N", 0.6667, 0.3333, 0.5228], ["N", 0.8333, 0.6667, 0.5228], ["N", 0.8333, 0.1667, 0.5228], ["Ga", 0.0, 0.5, 0.4816], ["Ga", 0.1667, 0.8333, 0.4816], ["Ga", 0.0, 0.0, 0.4816], ["Ga", 0.1667, 0.3333, 0.4816], ["Ga", 0.3333, 0.6667, 0.4816], ["Ga", 0.3333, 0.1667, 0.4816], ["Ga", 0.5, 0.5, 0.4816], ["Ga", 0.6667, 0.8333, 0.4816], ["Ga", 0.5, 0.0, 0.4816], ["Ga", 0.6667, 0.3333, 0.4816], ["Ga", 0.8333, 0.6667, 0.4816], ["Ga", 0.8333, 0.1667, 0.4816], ["N", 0.1667, 0.6667, 0.4681], ["N", 0.3333, 1.0, 0.4681], ["N", 0.1667, 0.1667, 0.4681], ["N", 0.3333, 0.5, 0.4681], ["N", 0.5, 0.8333, 0.4681], ["N", 0.5, 0.3333, 0.4681], ["N", 0.6667, 0.6667, 0.4681], ["N", 0.8333, 1.0, 0.4681], ["N", 0.6667, 0.1667, 0.4681], ["N", 0.8333, 0.5, 0.4681], ["N", 0.0, 0.8333, 0.4681], ["N", 1.0, 0.3333, 0.4681], ["Ga", 0.1667, 0.6667, 0.4269], ["Ga", 0.3333, 1.0, 0.4269], ["Ga", 0.1667, 0.1667, 0.4269], ["Ga", 0.3333, 0.5, 0.4269], ["Ga", 0.5, 0.8333, 0.4269], ["Ga", 0.5, 0.3333, 0.4269], ["Ga", 0.6667, 0.6667, 0.4269], ["Ga", 0.8333, 1.0, 0.4269], ["Ga", 0.6667, 0.1667, 0.4269], ["Ga", 0.8333, 0.5, 0.4269], ["Ga", 0.0, 0.8333, 0.4269], ["Ga", 1.0, 0.3333, 0.4269], ["N", 0.0, 0.5, 0.4134], ["N", 0.1667, 0.8333, 0.4134], ["N", 0.0, 0.0, 0.4134], ["N", 0.1667, 0.3333, 0.4134], ["N", 0.3333, 0.6667, 0.4134], ["N", 0.3333, 0.1667, 0.4134], ["N", 0.5, 0.5, 0.4134], ["N", 0.6667, 0.8333, 0.4134], ["N", 0.5, 0.0, 0.4134], ["N", 0.6667, 0.3333, 0.4134], ["N", 0.8333, 0.6667, 0.4134], ["N", 0.8333, 0.1667, 0.4134], ["Ga", 0.0, 0.5, 0.3722], ["Ga", 0.1667, 0.8333, 0.3722], ["Ga", 0.0, 0.0, 0.3722], ["Ga", 0.1667, 0.3333, 0.3722], ["Ga", 0.3333, 0.6667, 0.3722], ["Ga", 0.3333, 0.1667, 0.3722], ["Ga", 0.5, 0.5, 0.3722], ["Ga", 0.6667, 0.8333, 0.3722], ["Ga", 0.5, 0.0, 0.3722], ["Ga", 0.6667, 0.3333, 0.3722], ["Ga", 0.8333, 0.6667, 0.3722], ["Ga", 0.8333, 0.1667, 0.3722], ["N", 0.1667, 0.6667, 0.3587], ["N", 0.3333, 1.0, 0.3587], ["N", 0.1667, 0.1667, 0.3587], ["N", 0.3333, 0.5, 0.3587], ["N", 0.5, 0.8333, 0.3587], ["N", 0.5, 0.3333, 0.3587], ["N", 0.6667, 0.6667, 0.3587], ["N", 0.8333, 1.0, 0.3587], ["N", 0.6667, 0.1667, 0.3587], ["N", 0.8333, 0.5, 0.3587], ["N", 0.0, 0.8333, 0.3587], ["N", 1.0, 0.3333, 0.3587], ["H", 0.3333, 1.0, 0.3372], ["H", 0.1667, 0.1667, 0.3372], ["H", 0.3333, 0.5, 0.3372], ["H", 0.5, 0.8333, 0.3372], ["H", 0.6667, 0.6667, 0.3372], ["H", 0.6667, 0.1667, 0.3372], ["H", 0.8333, 0.5, 0.3372], ["H", 0.0, 0.8333, 0.3372], ["H", 1.0, 0.3333, 0.3372], ["Ga", 0.003, 0.5028, 1.0], ["Ga", 0.1635, 0.8339, 0.0036], ["Ga", 0.9955, 0.995, 0.9985], ["Ga", 0.1675, 0.336, 0.9989], ["Ga", 0.3323, 0.6671, 0.9986], ["Ga", 0.3309, 0.1649, 0.0069], ["Ga", 0.4977, 0.499, 0.996], ["Ga", 0.6631, 0.8314, 0.9982], ["Ga", 0.5009, 0.0, 0.0019], ["Ga", 0.6685, 0.3341, 0.9998], ["Ga", 0.8348, 0.6664, 0.9985], ["Ga", 0.8334, 0.1675, 0.9985], ["N", 0.1681, 0.6671, 0.0141], ["N", 0.3349, 0.0013, 0.0154], ["N", 0.1629, 0.165, 0.0128], ["N", 0.3351, 0.5002, 0.0126], ["N", 0.499, 0.8311, 0.0135], ["N", 0.4992, 0.3345, 0.0125], ["N", 0.6645, 0.6639, 0.0115], ["N", 0.8297, 0.999, 0.0125], ["N", 0.6687, 0.1684, 0.0137], ["N", 0.835, 0.5011, 0.0132], ["N", 0.995, 0.8332, 0.0147], ["N", 0.9997, 0.3336, 0.013], ["Ga", 0.1672, 0.6657, 0.0548], ["Ga", 0.334, 0.9992, 0.0562], ["Ga", 0.1637, 0.1663, 0.0548], ["Ga", 0.3342, 0.5004, 0.0537], ["Ga", 0.5, 0.832, 0.0544], ["Ga", 0.5019, 0.3361, 0.0547], ["Ga", 0.6664, 0.6665, 0.0532], ["Ga", 0.832, 0.9997, 0.0537], ["Ga", 0.668, 0.1674, 0.0545], ["Ga", 0.8344, 0.5012, 0.0542], ["Ga", 0.9979, 0.8332, 0.0549], ["Ga", 0.9995, 0.3332, 0.0541], ["N", 0.0, 0.5, 0.0682], ["N", 0.1667, 0.8333, 0.0682], ["N", 0.0, 0.0, 0.0682], ["N", 0.1667, 0.3333, 0.0682], ["N", 0.3333, 0.6667, 0.0682], ["N", 0.3333, 0.1667, 0.0682], ["N", 0.5, 0.5, 0.0682], ["N", 0.6667, 0.8333, 0.0682], ["N", 0.5, 0.0, 0.0682], ["N", 0.6667, 0.3333, 0.0682], ["N", 0.8333, 0.6667, 0.0682], ["N", 0.8333, 0.1667, 0.0682], ["Ga", 0.0, 0.5, 0.1094], ["Ga", 0.1667, 0.8333, 0.1094], ["Ga", 0.0, 0.0, 0.1094], ["Ga", 0.1667, 0.3333, 0.1094], ["Ga", 0.3333, 0.6667, 0.1094], ["Ga", 0.3333, 0.1667, 0.1094], ["Ga", 0.5, 0.5, 0.1094], ["Ga", 0.6667, 0.8333, 0.1094], ["Ga", 0.5, 0.0, 0.1094], ["Ga", 0.6667, 0.3333, 0.1094], ["Ga", 0.8333, 0.6667, 0.1094], ["Ga", 0.8333, 0.1667, 0.1094], ["N", 0.1667, 0.6667, 0.1229], ["N", 0.3333, 1.0, 0.1229], ["N", 0.1667, 0.1667, 0.1229], ["N", 0.3333, 0.5, 0.1229], ["N", 0.5, 0.8333, 0.1229], ["N", 0.5, 0.3333, 0.1229], ["N", 0.6667, 0.6667, 0.1229], ["N", 0.8333, 1.0, 0.1229], ["N", 0.6667, 0.1667, 0.1229], ["N", 0.8333, 0.5, 0.1229], ["N", 0.0, 0.8333, 0.1229], ["N", 1.0, 0.3333, 0.1229], ["Ga", 0.1667, 0.6667, 0.1641], ["Ga", 0.3333, 1.0, 0.1641], ["Ga", 0.1667, 0.1667, 0.1641], ["Ga", 0.3333, 0.5, 0.1641], ["Ga", 0.5, 0.8333, 0.1641], ["Ga", 0.5, 0.3333, 0.1641], ["Ga", 0.6667, 0.6667, 0.1641], ["Ga", 0.8333, 1.0, 0.1641], ["Ga", 0.6667, 0.1667, 0.1641], ["Ga", 0.8333, 0.5, 0.1641], ["Ga", 0.0, 0.8333, 0.1641], ["Ga", 1.0, 0.3333, 0.1641], ["N", 0.0, 0.5, 0.1776], ["N", 0.1667, 0.8333, 0.1776], ["N", 0.0, 0.0, 0.1776], ["N", 0.1667, 0.3333, 0.1776], ["N", 0.3333, 0.6667, 0.1776], ["N", 0.3333, 0.1667, 0.1776], ["N", 0.5, 0.5, 0.1776], ["N", 0.6667, 0.8333, 0.1776], ["N", 0.5, 0.0, 0.1776], ["N", 0.6667, 0.3333, 0.1776], ["N", 0.8333, 0.6667, 0.1776], ["N", 0.8333, 0.1667, 0.1776], ["Ga", 0.0, 0.5, 0.2188], ["Ga", 0.1667, 0.8333, 0.2188], ["Ga", 0.0, 0.0, 0.2188], ["Ga", 0.1667, 0.3333, 0.2188], ["Ga", 0.3333, 0.6667, 0.2188], ["Ga", 0.3333, 0.1667, 0.2188], ["Ga", 0.5, 0.5, 0.2188], ["Ga", 0.6667, 0.8333, 0.2188], ["Ga", 0.5, 0.0, 0.2188], ["Ga", 0.6667, 0.3333, 0.2188], ["Ga", 0.8333, 0.6667, 0.2188], ["Ga", 0.8333, 0.1667, 0.2188], ["N", 0.1667, 0.6667, 0.2323], ["N", 0.3333, 1.0, 0.2323], ["N", 0.1667, 0.1667, 0.2323], ["N", 0.3333, 0.5, 0.2323], ["N", 0.5, 0.8333, 0.2323], ["N", 0.5, 0.3333, 0.2323], ["N", 0.6667, 0.6667, 0.2323], ["N", 0.8333, 1.0, 0.2323], ["N", 0.6667, 0.1667, 0.2323], ["N", 0.8333, 0.5, 0.2323], ["N", 0.0, 0.8333, 0.2323], ["N", 1.0, 0.3333, 0.2323], ["H", 0.3333, 1.0, 0.2538], ["H", 0.1667, 0.1667, 0.2538], ["H", 0.3333, 0.5, 0.2538], ["H", 0.5, 0.8333, 0.2538], ["H", 0.6667, 0.6667, 0.2538], ["H", 0.6667, 0.1667, 0.2538], ["H", 0.8333, 0.5, 0.2538], ["H", 0.0, 0.8333, 0.2538], ["H", 1.0, 0.3333, 0.2538], ["O", 0.9886, 0.475, 0.6307], ["O", 0.2187, 0.2033, 0.7272], ["O", 0.6273, 0.7692, 0.8082], ["O", 0.257, 0.3784, 0.7837], ["O", 0.2928, 0.5623, 0.9027], ["Y", 0.5004, 0.827, 0.661], ["O", 0.0625, 0.6573, 0.6822], ["O", 0.8406, 0.1657, 0.6296], ["O", 0.5189, 0.5102, 0.6292], ["O", 0.8837, 0.6881, 0.7906], ["O", 0.4956, 0.9985, 0.9638], ["Y", 0.9098, 0.2975, 0.8145], ["O", 0.7638, 0.6078, 0.685], ["O", 0.1857, 0.1337, 0.8451], ["Y", 0.2041, 0.3713, 0.8769], ["O", 0.5786, 0.0229, 0.7828], ["Zn", 0.35, 0.4898, 0.6454], ["Y", 0.7343, 0.9478, 0.7788], ["Y", 0.836, 0.3565, 0.9345], ["O", 0.334, 0.1246, 0.9301], ["Y", 0.1561, 0.1591, 0.6613], ["O", 0.336, 0.1877, 0.779], ["O", 0.7107, 0.5586, 0.8423], ["O", 0.3275, 0.6558, 0.9601], ["O", 0.31, 0.7299, 0.7611], ["O", 0.5624, 0.353, 0.7365], ["Zn", 0.9231, 0.7724, 0.7538], ["O", 0.3861, 0.7806, 0.7015], ["Y", 0.352, 0.2795, 0.8202], ["Zn", 0.6011, 0.2292, 0.7134], ["O", 0.237, 0.8432, 0.9123], ["O", 0.0091, 0.0055, 0.6289], ["Zn", 0.5018, 0.7003, 0.7174], ["Y", 0.2159, 0.0311, 0.8913], ["O", 0.9333, 0.1083, 0.8041], ["Zn", 0.6785, 0.6667, 0.6486], ["Zn", 0.7698, 0.7177, 0.8157], ["O", 0.9676, 0.6384, 0.7385], ["O", 0.3235, 0.6551, 0.633], ["Y", 0.3137, 0.7649, 0.8818], ["O", 0.315, 0.1674, 0.6298], ["O", 0.6494, 0.8241, 0.9583], ["O", 0.9948, 0.841, 0.9041], ["Zn", 0.566, 0.5128, 0.8717], ["Zn", 0.2367, 0.3866, 0.71], ["O", 0.8558, 0.6801, 0.9601], ["O", 0.1609, 0.3336, 0.9607], ["O", 0.9087, 0.1699, 0.7455], ["Zn", 0.4542, 0.6345, 0.824], ["Zn", 0.3784, 0.0721, 0.6537], ["Y", 0.087, 0.1611, 0.7646], ["Y", 0.5437, 0.4577, 0.6944], ["Y", 0.5116, 0.3205, 0.9316], ["Y", 0.5902, 0.1885, 0.8692], ["O", 0.0756, 0.3956, 0.8461], ["Zn", 0.9646, 0.4449, 0.8765], ["O", 0.6699, 0.3433, 0.9617], ["O", 0.8011, 0.339, 0.8501], ["O", 0.4316, 0.5117, 0.7292], ["Y", 0.4604, 0.9502, 0.823], ["O", 0.6618, 0.6793, 0.8967], ["O", 0.8835, 0.5329, 0.9046], ["Y", 0.8319, 0.0059, 0.7115], ["O", 0.22, 0.0064, 0.6808], ["O", 0.1711, 0.3327, 0.629], ["O", 0.8306, 0.1745, 0.959], ["Y", 0.4772, 0.6503, 0.9312], ["O", 0.931, 0.9511, 0.6798], ["O", 0.5093, 0.0192, 0.6341], ["O", 0.1373, 0.465, 0.7293], ["Y", 0.8279, 0.8232, 0.9336], ["Y", 0.0424, 0.7058, 0.936], ["Y", 0.5472, 0.2077, 0.7729], ["O", 0.3749, 0.9887, 0.8628], ["O", 0.9761, 0.9954, 0.9603], ["Y", 0.8994, 0.6821, 0.8711], ["O", 0.4012, 0.4729, 0.8463], ["Zn", 0.9525, 0.3167, 0.7175], ["O", 0.6863, 0.0163, 0.6803], ["O", 0.4503, 0.0641, 0.7334], ["O", 0.1638, 0.8581, 0.9666], ["Zn", 0.8736, 0.5376, 0.7007], ["O", 0.3253, 0.3687, 0.6772], ["O", 0.0159, 0.5166, 0.9605], ["O", 0.9175, 0.937, 0.7528], ["O", 0.0143, 0.3545, 0.9084], ["O", 0.5049, 0.3265, 0.885], ["O", 0.0606, 0.503, 0.7935], ["Zn", 0.4677, 0.8996, 0.7446], ["Zn", 0.9202, 0.5428, 0.776], ["Zn", 0.0002, 0.0335, 0.8335], ["O", 0.5376, 0.2379, 0.6757], ["Zn", 0.7089, 0.4067, 0.8233], ["O", 0.0097, 0.2439, 0.6835], ["Y", 0.182, 0.6778, 0.7216], ["O", 0.8177, 0.9983, 0.9089], ["O", 0.6418, 0.0199, 0.8477], ["Y", 0.6429, 0.0091, 0.9337], ["Zn", 0.1448, 0.6473, 0.6463], ["O", 0.6682, 0.838, 0.6302], ["O", 0.8683, 0.8573, 0.8481], ["Zn", 0.8393, 0.9908, 0.6464], ["O", 0.7997, 0.3311, 0.7011], ["Y", 0.0143, 0.1698, 0.9327], ["Y", 0.9981, 0.8074, 0.6616], ["Zn", 0.2297, 0.5308, 0.7705], ["Zn", 0.3883, 0.355, 0.7536], ["O", 0.5216, 0.2225, 0.822], ["Y", 0.7026, 0.8864, 0.8724], ["O", 0.4929, 0.4862, 0.9565], ["O", 0.1619, 0.8197, 0.6308], ["Zn", 0.3305, 0.9634, 0.9457], ["O", 0.6345, 0.8721, 0.7377], ["O", 0.0808, 0.654, 0.8607], ["O", 0.6509, 0.1918, 0.9121], ["O", 0.7686, 0.357, 0.7885], ["O", 0.8428, 0.6905, 0.6292], ["O", 0.3496, 0.7256, 0.8342], ["Y", 0.7042, 0.1945, 0.6603], ["Zn", 0.3039, 0.0914, 0.7159], ["Zn", 0.1459, 0.5927, 0.8285], ["Zn", 0.0145, 0.3313, 0.6477], ["Zn", 0.1683, 0.492, 0.941], ["O", 0.1558, 0.1889, 0.8999], ["O", 0.5479, 0.6668, 0.6783], ["O", 0.5231, 0.8407, 0.9016]]}, "definitions": "The barrier for holes is the channel's valence edge less the insulator's, and that for electrons is the insulator's conduction edge less the channel's. By our own rule, the glass's valence edge passes over one filled level for every 20 anions, which in oxides usually puts it 0.2 to 0.7 eV under the highest, and with nitrogen can put it further. Its conduction edge passes over up to as many empty levels that are spread over fewer than ten atoms.", "run_times": ["r²SCAN and HSE06 on the channel's crystal (4 atoms): 11 s on 16 vCPUs (Intel Xeon).", "melt, quench and vibrations of the glass with PET-MAD, 6 runs (117 atoms): 1,657 to 2,624 s each on 4 vCPUs (AMD EPYC).", "r²SCAN relaxation of the glass in the DFT code, 6 runs (117 atoms): 136 to 1,255 s each on 16 vCPUs (AMD EPYC, Intel Xeon).", "levels of the glass in the DFT code, once with HSE06 and twice with dielectric-dependent PBE0, 6 runs (117 atoms): 314 to 1,320 s each on 16 vCPUs (AMD EPYC, Intel Xeon).", "melt and quench of the insulator on the channel with PET-MAD, 10 runs (294 atoms): 1,247 to 6,400 s each on 16 vCPUs (AMD EPYC, Intel Xeon).", "r²SCAN relaxation of the stack in the DFT code, 10 runs (384 atoms): 388 to 863 s each on 16 vCPUs (Intel Xeon)."]}